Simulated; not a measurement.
{"formula": "Cs2TeBr6", "space_group": "Fm-3m", "property": "band gap", "method": {"name": "HSE06, without phonons or spin–orbit coupling, but for the values that name the coupling", "program": "dft", "known_error": "In our tests on 150 semiconductors to which it gave 1 to 4 eV, HSE06 missed the measured gap by 0.3 eV on average, and was up to about 1 eV too narrow in ionic ones."}, "notes": ["The change that spin–orbit coupling makes to the gap is from HSE06 made self-consistent with it.", "In our tests on 16 gaps under 4 eV, HSE06 with the coupling was 0.2 eV narrower than measured on average, and it can be 1 eV narrower in an ionic crystal."], "values": {"band_gap_eV": 2.51, "gap_type": "indirect", "valence_top_at": "W", "conduction_bottom_at": "L", "least_direct_gap_eV": 2.81, "least_direct_gap_at": "L", "band_gap_with_spin_orbit_eV": 2.42, "least_direct_gap_with_spin_orbit_eV": 2.69}, "measured": ["Measured: optical gap 1.9 eV (powder, absorption edge).", "Measured: optical gap 2.68 eV (powder, UV-visible absorption)."], "structure": {"cell": {"a": 10.866}, "sites": [["Cs", "8c", 0.25, 0.25, 0.25], ["Te", "4a", 0, 0, 0], ["Br", "24e", 0.2499, 0, 0]], "relaxed_in": "r²SCAN+rVV10", "starting_structure": "a measured one from the Crystallography Open Database"}, "ground_state": {"method": "r²SCAN+rVV10", "program": "dft", "energy_above_hull_meV_per_atom": 0, "band_gap_eV": 2.1, "band_gap_with_spin_orbit_eV": 2.01, "magnetic_order": "none"}, "run_times": {"this_property": ["HSE06 single point with band energies, 2 runs (9 atoms): 11 s (16 k-points, bands at 2 k-points) and 14 s (3×3×3 k-mesh, bands at 3 k-points) on 16 vCPUs (AMD EPYC).", "HSE06+SOC single point with band energies (9 atoms, 16 k-points, bands at 2 k-points): 57 s on 16 vCPUs (AMD EPYC).", "Together these used 22 vCPU-minutes."]}}